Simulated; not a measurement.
{"material": "Pm-3m FeNi₃(100) on Fm-3m TaN(100)", "family": "joints between two conductors", "design": {"substrate": "TaN Fm-3m", "film": "FeNi3", "fit": 1}, "method": "One abrupt interface between two stoichiometric slabs in vacuum, at 0 K, with the film strained to the substrate. Indices are on the axes of each space group's standard setting. Each crystal was relaxed beforehand in r²SCAN+rVV10 in VASP. The learned potential PET-MAD ranked its faces and endings, and with D3 chose the arrangement, and but for magnetic metals and some other magnets set the film's thinning and inner displacements and each slab's far face, which DFT holds as they are. r²SCAN+rVV10 in our DFT code (PAW, 480 eV, dipole correction) relaxed up to 6 Å on each side of the interface, and the same atoms of each slab alone, for up to three pairs of endings. The values are those of the pair with the highest work of separation less the cost of its two cuts, which is the potential's less what the bare slabs gain in DFT.", "check_against_measurements": {"summary": "The works were compared with published values for 30 pairs. The 6 pairs of solid elements, whose values rest on estimated surface energies, were 0.27 J/m² off (root mean square), but the 24 of a metal on a carbide, nitride or boride, mostly measured as liquid drops and then raised by 28% (the median by which the solid metals' calculated surface energies exceed their liquids' measured surface tensions), were 1.3 J/m² too high on average, and their differences hardly beat predicting none (1.15 against 1.26 J/m²). The work functions of 41 faces, nearly all of elements, were 0.31 eV off, and 0.11 eV too low on average. Works between other compounds, and the distance, are unchecked. About a fifth of the library was added after this comparison: most of its magnets, ordered alloys and semimetals, every crystal of over 24 atoms, and those with Pr, Nd or a noble gas.", "properties": {"work of separation": {"bar": "missed, with an error in a change of 1.18 J/m², against a bar of 0.45 and 1.44 for predicting no change", "least_change_taken_as_resolved": "1.45 J/m²"}, "contact potential": {"bar": "missed, with an error in a change of 0.41 eV, against a bar of 0.30 and 0.82 for predicting no change", "least_change_taken_as_resolved": "0.45 eV"}}}, "warnings": ["Nothing tests how far the two crystals would react in time, or whether this interface could be grown. Other faces, endings or oxygen contents can give very different values."], "substrate": {"formula": "TaN", "space_group": "Fm-3m", "lattice_lengths_A": [4.389, 4.389, 4.389], "face": "(100)", "cells_in_the_ending": 1, "outer_planes_before_relaxing": "TaN, TaN at 2.2 Å", "on_the_relaxed_bare_face": "each element's outermost atom lies at a depth of 0.0 Å for N and 0.4 Å for Ta", "bare_work_function_eV": 3.16}, "film": {"formula": "FeNi3", "space_group": "Pm-3m", "lattice_lengths_A": [3.505, 3.505, 3.505], "face": "(100)", "cells_in_the_ending": 1, "outer_planes_before_relaxing": "Ni₂, FeNi at 1.8 Å", "on_the_relaxed_bare_face": "each element's outermost atom lies at a depth of 0.0 Å for Ni and 1.7 Å for Fe", "note": "The lattice lengths are the unstrained crystal's, and the bare levels the strained film's.", "bare_work_function_eV": 4.82}, "fit": "4 cells of FeNi₃(100) on 5 of TaN(100), with [001] along [01-3], in 48.1 Å² and 124 atoms; the film is strained by −1.0% and −1.0% in the plane and +1.1% along its normal", "values": {"work_of_separation_J_per_m2": 3.19, "shortest_distance_across_A": 2.18, "contact_potential_eV": 1.66}, "standard_errors": {}, "definitions": {"work_of_separation_J_per_m2": "The energy to part the interface into two relaxed slabs, with the film still strained.", "shortest_distance_across_A": "The shortest distance between an atom of the substrate and one of the film.", "contact_potential_eV": "The film's work function less the substrate's, on the bare faces that join."}, "search": ["the learned potential PET-MAD, with D3's dispersion, relaxed 32 placings of 2 pairs of endings, and has a work of separation of 3.16 J/m² for this one", "TaN ends, before relaxing and in one cell of its face, in TaN, TaN at 2.2 Å", "FeNi₃ ends, before relaxing and in one cell of its face, in Ni₂, FeNi at 1.8 Å", "the potential has no spin, and was given Cr in place of Fe", "in the search, ferromagnetic FeNi₃ kept its bulk's structure throughout"], "other_endings": ["in the same DFT with FeNi₃ ending in FeNi, Ni₂ at 1.8 Å, which ranks 0.31 J/m² behind: contact potential +1.72 eV and work of separation 2.91 J/m², with a bare work function of 4.89 eV for FeNi₃ and Ni–Ta nearest across (its joined cell's furthest atom, of Ta, moved 0.53 Å)"], "bonding": "shortest distance across 2.18 Å (Ni–N, the film's atom first); contacts within 1.17 times their covalent radii and 0.7 Å of both atoms' shortest: Ni–N 2.1 per nm² at 2.18 Å, Ni–Ta 24.9 per nm² at 2.27–3.02 Å", "structure": {"cell_A": [[3.103, 6.206, 0.0], [-6.206, 3.103, 0.0], [0.0, 0.0, 40.32]], "symbols": "Ta N Ta N Ta N Ta N Ta N Ta N Ta N Ta N Ta N Ta N Ta N Ta N Ta N Ta N Ta N Ta N Ta N Ta N Ta N Ta N Ta N Ta N Ta N Ta N Ta N Ta N Ta N Ta N Ta N Ta N Fe Ni Ni Ni Fe Ni Ni Ni Fe Ni Ni Ni Fe Ni Ni Ni Fe Ni Ni Ni Fe Ni Ni Ni Fe Ni Ni Ni Fe Ni Ni Ni Fe Ni Ni Ni Fe Ni Ni Ni Fe Ni Ni Ni Fe Ni Ni Ni Fe Ni Ni Ni Fe Ni Ni Ni Fe Ni Ni Ni Fe Ni Ni Ni", "substrate_atoms": 60, "positions_from_the_learned_potential_A": [[-1.83, 4.55, 7.43], [-3.38, 3.0, 7.07], [-3.34, 3.02, 9.35], [-1.79, 4.58, 9.6], [-1.84, 4.57, 11.82], [-3.4, 3.01, 11.61], [-3.2, 3.1, 13.95], [-1.83, 4.77, 13.95], [-1.77, 4.49, 16.08], [-3.37, 3.0, 16.25], [-3.37, 3.01, 18.68], [-1.78, 4.62, 18.16], [-1.83, 7.65, 7.43], [-3.38, 6.11, 7.07], [-3.34, 6.13, 9.35], [-1.79, 7.68, 9.6], [-1.84, 7.67, 11.82], [-3.4, 6.11, 11.61], [-3.3, 6.34, 13.88], [-1.59, 7.73, 13.92], [-1.88, 7.73, 16.07], [-3.31, 6.07, 16.15], [-3.35, 6.17, 18.63], [-1.78, 7.65, 18.14], [-4.93, 4.55, 7.43], [2.83, 6.11, 7.07], [2.87, 6.13, 9.35], [-4.89, 4.58, 9.6], [-4.95, 4.57, 11.82], [2.8, 6.11, 11.61], [2.97, 6.08, 13.96], [-4.86, 4.7, 13.91], [-4.89, 4.51, 16.07], [2.82, 6.21, 16.28], [2.97, 6.17, 18.66], [-4.86, 4.64, 18.17], [1.27, 4.55, 7.43], [-0.28, 3.0, 7.07], [-0.24, 3.02, 9.35], [1.31, 4.58, 9.6], [1.26, 4.57, 11.82], [-0.3, 3.01, 11.61], [-0.36, 3.12, 13.88], [1.28, 4.62, 13.95], [1.43, 4.6, 16.1], [-0.12, 3.06, 16.16], [-0.31, 3.05, 18.8], [1.34, 4.57, 18.18], [-1.83, 1.45, 7.43], [-0.28, 6.11, 7.07], [-0.24, 6.13, 9.35], [-1.79, 1.48, 9.6], [-1.84, 1.46, 11.82], [-0.3, 6.11, 11.61], [-0.2, 6.11, 13.82], [-1.74, 1.4, 13.95], [-1.76, 1.61, 16.1], [-0.22, 6.16, 16.09], [-0.17, 6.09, 18.7], [-1.79, 1.47, 18.22], [-1.51, 5.28, 33.25], [0.82, 6.05, 33.25], [-0.73, 6.83, 31.48], [0.04, 4.5, 31.48], [-1.51, 5.28, 29.71], [0.82, 6.05, 29.71], [-0.73, 6.83, 27.94], [0.04, 4.5, 27.94], [-1.51, 5.28, 26.17], [0.82, 6.05, 26.17], [-0.73, 6.83, 24.39], [0.04, 4.5, 24.39], [-1.51, 5.28, 22.62], [0.82, 6.05, 22.62], [-0.73, 6.83, 20.85], [0.04, 4.5, 20.85], [-3.06, 2.18, 33.25], [-0.73, 2.95, 33.25], [-2.29, 3.73, 31.48], [-1.51, 1.4, 31.48], [-3.06, 2.18, 29.71], [-0.73, 2.95, 29.71], [-2.29, 3.73, 27.94], [-1.51, 1.4, 27.94], [-3.06, 2.18, 26.17], [-0.73, 2.95, 26.17], [-2.29, 3.73, 24.39], [-1.51, 1.4, 24.39], [-3.06, 2.18, 22.62], [-0.73, 2.95, 22.62], [-2.29, 3.73, 20.85], [-1.51, 1.4, 20.85], [1.59, 3.73, 33.25], [-2.29, 7.61, 33.25], [2.37, 5.28, 31.48], [-3.06, 6.05, 31.48], [1.59, 3.73, 29.71], [-2.29, 7.61, 29.71], [2.37, 5.28, 27.94], [-3.06, 6.05, 27.94], [1.59, 3.73, 26.17], [-2.29, 7.61, 26.17], [2.37, 5.28, 24.39], [-3.06, 6.05, 24.39], [1.59, 3.73, 22.62], [-2.29, 7.61, 22.62], [2.37, 5.28, 20.85], [-3.06, 6.05, 20.85], [0.04, 0.62, 33.25], [-3.84, 4.5, 33.25], [0.82, 2.18, 31.48], [-4.61, 2.95, 31.48], [0.04, 0.62, 29.71], [-3.84, 4.5, 29.71], [0.82, 2.18, 27.94], [-4.61, 2.95, 27.94], [0.04, 0.62, 26.17], [-3.84, 4.5, 26.17], [0.82, 2.18, 24.39], [-4.61, 2.95, 24.39], [0.04, 0.62, 22.62], [-3.84, 4.5, 22.62], [0.82, 2.18, 20.85], [-4.61, 2.95, 20.85]], "relaxed_positions_A": [[-1.83, 4.55, 7.43], [-3.38, 3.0, 7.07], [-3.34, 3.02, 9.35], [-1.79, 4.58, 9.6], [-1.84, 4.57, 11.82], [-3.4, 3.01, 11.61], [-3.15, 3.05, 14.14], [-1.77, 4.77, 13.99], [-1.81, 4.49, 16.09], [-3.35, 3.0, 16.43], [-3.35, 3.0, 18.73], [-1.8, 4.65, 18.19], [-1.83, 7.65, 7.43], [-3.38, 6.11, 7.07], [-3.34, 6.13, 9.35], [-1.79, 7.68, 9.6], [-1.84, 7.67, 11.82], [-3.4, 6.11, 11.61], [-3.26, 6.32, 13.81], [-1.55, 7.72, 13.94], [-1.82, 7.75, 16.08], [-3.31, 6.13, 16.09], [-3.33, 6.15, 18.76], [-1.79, 7.62, 18.19], [-4.93, 4.55, 7.43], [2.83, 6.11, 7.07], [2.87, 6.13, 9.35], [-4.89, 4.58, 9.6], [-4.95, 4.57, 11.82], [2.8, 6.11, 11.61], [2.93, 6.0, 14.11], [-4.85, 4.62, 13.88], [-4.88, 4.52, 16.07], [2.86, 6.22, 16.42], [2.99, 6.17, 18.72], [-4.83, 4.66, 18.21], [1.27, 4.55, 7.43], [-0.28, 3.0, 7.07], [-0.24, 3.02, 9.35], [1.31, 4.58, 9.6], [1.26, 4.57, 11.82], [-0.3, 3.01, 11.61], [-0.37, 3.06, 13.8], [1.23, 4.5, 14.04], [1.45, 4.66, 16.13], [-0.18, 3.07, 16.22], [-0.25, 3.09, 18.73], [1.36, 4.56, 18.21], [-1.83, 1.45, 7.43], [-0.28, 6.11, 7.07], [-0.24, 6.13, 9.35], [-1.79, 1.48, 9.6], [-1.84, 1.46, 11.82], [-0.3, 6.11, 11.61], [-0.1, 6.15, 13.74], [-1.67, 1.36, 14.02], [-1.78, 1.55, 16.15], [-0.19, 6.14, 16.1], [-0.21, 6.09, 18.73], [-1.77, 1.47, 18.33], [-1.53, 5.29, 33.22], [0.8, 6.06, 33.22], [-0.75, 6.84, 31.45], [0.03, 4.51, 31.45], [-1.53, 5.29, 29.68], [0.8, 6.06, 29.68], [-0.75, 6.84, 27.9], [0.03, 4.51, 27.9], [-1.53, 5.29, 26.13], [0.8, 6.06, 26.13], [-0.74, 6.84, 24.37], [0.03, 4.51, 24.37], [-1.5, 5.28, 22.63], [0.81, 6.08, 22.6], [-0.8, 6.84, 20.9], [0.01, 4.54, 20.84], [-3.08, 2.18, 33.22], [-0.75, 2.96, 33.22], [-2.3, 3.73, 31.45], [-1.53, 1.41, 31.45], [-3.08, 2.18, 29.68], [-0.75, 2.96, 29.68], [-2.3, 3.73, 27.9], [-1.53, 1.41, 27.9], [-3.08, 2.18, 26.13], [-0.75, 2.96, 26.13], [-2.29, 3.72, 24.37], [-1.52, 1.41, 24.37], [-3.05, 2.18, 22.55], [-0.76, 2.94, 22.57], [-2.32, 3.76, 20.83], [-1.55, 1.41, 20.5], [1.58, 3.73, 33.22], [-2.3, 7.61, 33.22], [2.35, 5.29, 31.45], [-3.08, 6.06, 31.45], [1.58, 3.73, 29.68], [-2.3, 7.61, 29.68], [2.35, 5.29, 27.9], [-3.08, 6.06, 27.9], [1.58, 3.73, 26.13], [-2.3, 7.61, 26.13], [2.35, 5.3, 24.37], [-3.08, 6.06, 24.37], [1.54, 3.72, 22.61], [-2.31, 7.65, 22.66], [2.35, 5.26, 20.87], [-3.07, 6.07, 21.01], [0.03, 0.63, 33.22], [-3.85, 4.51, 33.22], [0.8, 2.18, 31.45], [-4.63, 2.96, 31.45], [0.03, 0.63, 29.68], [-3.85, 4.51, 29.68], [0.8, 2.18, 27.9], [-4.63, 2.96, 27.9], [0.03, 0.63, 26.13], [-3.85, 4.51, 26.13], [0.79, 2.17, 24.37], [-4.63, 2.96, 24.37], [-0.01, 0.66, 22.53], [-3.86, 4.48, 22.63], [0.84, 2.2, 20.79], [-4.64, 2.96, 20.86]], "largest_force_eV_per_A": 0.051}, "run_times": ["structure search with the learned potential PET-MAD and D3 (124 atoms): 291 s on 16 vCPUs (AMD EPYC).", "r²SCAN+rVV10 relaxation of a slab in our DFT code, 5 runs (60 to 124 atoms): 118 to 1,093 s each on 16 vCPUs (AMD EPYC).", "r²SCAN+rVV10 single point of a slab in our DFT code, 2 runs (124 atoms): 532 to 607 s each on 60 vCPUs (AMD EPYC).", "r²SCAN+rVV10 single point of a slab in our DFT code, 3 runs (60 to 64 atoms): 42 to 491 s each on 16 vCPUs (AMD EPYC)."]}